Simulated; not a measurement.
{"formula": "La2MgHfO6", "space_group": "R-3", "property": "elastic stiffness", "method": {"name": "r²SCAN, from the stresses under small strains with the atoms relaxed, at 0 K", "program": "dft", "known_error": "In our tests of r²SCAN on semiconductors and insulators without moments, the bulk modulus was typically 6% from the measured one (167 crystals), and the shear modulus 4%, mostly too high (57)."}, "notes": ["The values leave out spin–orbit coupling.", "The remaining notes are on the crystal's structure and ground state.", "The gap in r²SCAN is typically 20 to 30% too narrow, by our tests."], "caution": "Some of these results are doubtful; see the notes after them.", "structure": {"cell": {"a": 5.732, "c": 13.78}, "sites": [["La", "6c", 0, 0, 0.2481], ["Mg", "3a", 0, 0, 0], ["Hf", "3b", 0, 0, 0.5], ["O", "18f", 0.0008, 0.4145, 0.2498]], "relaxed_in": "r²SCAN", "starting_structure": "a calculated one from the Alexandria database"}, "values": {"bulk_modulus_GPa": null, "shear_modulus_GPa": null, "young_modulus_GPa": null, "poisson_ratio": null, "elastically_stable": null, "elastic_constants_GPa": null, "density_g_per_cm3": 7.33}, "ground_state": {"method": "r²SCAN", "program": "dft", "energy_above_hull_meV_per_atom": 18, "magnetic_order": "none"}, "notes_on_the_results": {"notes": ["A strain of about 1% moves atoms by up to 0.34 Å, and that cell ends about 3 meV per atom below the relaxed crystal. So the crystal is unstable, or only a small barrier keeps it from a lower structure, and there are no reliable elastic constants. Atoms of the site O move furthest, one of them roughly along [02−1], under the strain ε₃ = +1%, ε₄ = +1.5% (x along a and y in the plane of a and b).", "A linear fit to the stresses all the same gives, in GPa, C₁₁ = 261, C₁₂ = 138, C₁₃ = 93.8, C₃₃ = 245, C₄₄ = 52.8, C₁₄ = −12.9, C₁₅ = 28.2 (atoms relaxed under strains of about 1%, x along a and y in the plane of a and b). Hill's mean of those gives a bulk modulus of 157 GPa and a shear modulus of 53.8 GPa. These numbers may be far off, and don't count as results.", "That fit includes the lower structure's stress, so its numbers aren't this crystal's.", "The remaining notes are on the crystal's structure and ground state.", "The crystal lies 18 meV per atom above another structure of this formula, one from Alexandria in space group P2_1/c."]}, "run_times": {"this_property": ["r²SCAN relaxation in a fixed cell for the elastic constants, 4 runs (10 atoms, 5×5×5 k-mesh): from 19 s to 42 s (both of those: 7 steps) on 16 vCPUs (Intel Xeon), summing to 2.0 min."]}}